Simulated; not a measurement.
{"film": "amorphous In–Zn oxide (In:Zn = 5:1)", "defect": "an oxygen vacancy", "method": "Plane-wave PAW DFT in VASP 6.6.1, with the potentials In_d, Ga_d_GW, Zn, O and H, at 450 eV, in a periodic amorphous cell of about 72 metal atoms, made self-consistent at the one k-point (¼, ¼, ¼). Each run begins with a rough one in PBEsol, which in a charged cell gives a BRMIX warning, as it starts from neutral atoms. Every run is a single point at a structure that r²SCAN relaxed in our DFT code, in a cell that a learned potential had quenched. A defect's structure is a minimum from a search about one site. It needn't be the lowest there, nor its charge the stable one. The cell has one defect for about 100 O, and a uniform background cancels any charge. Its O are matched to the perfect film's by the least movement, which also names any vacant site, and a distance from the defect is from the nearest of that site and its H. The O K edge is the absorption of X-rays by one O's 1s electron, in the dipole approximation, as the mean of three polarisations. The cell is made self-consistent, without spin, with a whole 1s electron or half of one taken from that O and from the cell, in the meta-GGA r²SCAN or LAK. With that density held, the empty levels are found at four special k-points. A line's energy is its level, plus the cost in total energy of the whole hole in the same functional, plus one constant for each method, which puts crystalline ZnO's highest peak at 537.6 eV, the median of seven published spectra, which span 1.1 eV. Lines are Gaussians, 1 eV wide at half height, and there are no vibrations or excitations of a second electron. Everything is for 528 to 548 eV. The edge is where the cross-section first reaches 0.25 Mb, the mean energy is weighted by it, and a peak is a maximum that stands out by 3% of the highest. An initial-state shift is the depth of r²SCAN's 1s level with no hole, less the mean in the perfect cell. For that, the levels of the half of the atoms that lie furthest from the defect are aligned with the perfect cell's. The O is the hydroxyl's, or at a vacancy the one within 4 Å whose level the vacancy changes most, up or down. It's compared with the O at the same site of the perfect film. A film's spectrum would be the mean over all its O. In, Ga and Zn count as bonded to O within 2.65, 2.35 and 2.5 Å, and to H within 2.45, 2.2 and 2.25, and H to O within 1.3.", "film's_making": "The film is modelled by 7 cubic, periodic and stoichiometric cells of 174 atoms, with no surface and no hydrogen of their own. A learned potential cooled each from a melt, at 30 K/ps from 1,900 to 700 K, at no pressure. Most compositions were cooled more slowly, but those like this one then tend to crystallise. 1 more of this film's cells was dropped for beginning to crystallise. r²SCAN relaxed the cells to zero pressure, though a cube keeps a shear stress of about 1 GPa, and aged them: it put a vacancy (neutral, and +2) or a proton at each O, or a hydride beside each metal atom, relaxed, undid that and relaxed again, and kept any form that was over 0.04 eV lower with no O–O or metal–metal bond. A wider search can still find lower ones. A sputtered or ALD film isn't made so, and its structure may differ.", "known_errors": "At three sites in r²SCAN with a whole hole, a 3×3×3 mesh in place of the four k-points changed the cross-section by 1% on average, and moved the edge and peaks by at most 0.1 eV, though a faint peak can come or go. No larger cell was tried, and no second code has repeated a spectrum.", "lab_check": "Six measured peaks of crystalline β-Ga₂O₃, In₂O₃ and Mg(OH)₂ were compared with our nearest ones. On the scale that we had fixed beforehand, from the highest peaks of ZnO and MgO, r²SCAN's with a whole hole were 1.0 eV off on average, or 30% of the peaks' spacing, which misses our bar of 15%. That matched different peaks of MgO, so after seeing the spectra we set the scale here on ZnO alone. On it the miss is 0.5 eV (15%) with a whole hole in either functional, which is no fresh test. Half a hole does as well on the oxides, but gives no separate first peak in the hydroxide. The heights weren't checked, and we found no measured spectrum of a film like these or of a defect.", "series": "O K edges: oxygen vacancies in amorphous In–Zn oxide (In:Zn = 5:1)", "cell": {"name": "cell 5, site 113", "atoms_with_no_defect": "In60 Zn12 O102", "side_Å": 13.24, "film's_density_g/cm³": 6.63}, "charge": "0", "metals_about_the_vacant_site_in_the_perfect_film": "In3", "atoms_within_4_Å_of_the_defect_or_described_below,_by_their_numbers_in_this_cell,_xyz_in_Å": "the vacant site: 0.00 0.00 0.00; In 50: -0.01 0.48 1.75; In 37: -0.20 -1.62 -0.94; In 1: -1.91 0.91 -0.55; O 116: -0.82 2.30 0.65; O 168: 1.95 -1.82 -0.67; O 76: -0.80 -2.56 0.84; O 85: 0.16 1.97 -2.07; O 156: -2.28 -1.01 -1.58; O 74: 0.13 -0.67 -2.96; O 109: -3.20 -0.24 0.76; O 99: 1.71 1.53 2.45; Zn 68: -2.25 -1.73 1.79; Zn 62: 3.46 -0.76 0.16; In 31: 0.45 3.48 -0.72; O 145: -1.78 0.99 3.00; In 13: 1.45 0.86 -3.21; O 130: 0.60 -0.63 3.61; Zn 65: 2.11 -2.97 0.96; O 120: 3.07 -1.36 1.98; O 172: -2.75 1.62 -2.30; O 131: -0.22 -3.28 -2.26", "about_this_form": ["In r²SCAN this form's highest filled level lies over the conduction edge or within 0.3 eV of it, so in a larger cell the band may take its electrons.", "The perfect film here is a lower form of the cell, to which the search for this defect led.", "The film doesn't go back once this defect is undone, so its changes include a lasting rearrangement."], "O": "atom 168", "is": "the most changed O within 4 Å", "neighbours_(and_how_many_O_each_metal_has)": "Zn at 2.00 Å (5 O), Zn at 2.02 Å (4 O), Zn at 2.16 Å (5 O), In at 2.18 Å (5 O)", "from_the_defect_Å": 2.75, "in_the_perfect_film": "Zn at 1.95 Å (5 O), Zn at 2.04 Å (5 O), In at 2.18 Å (5 O), In at 2.24 Å (6 O)", "moved_from_there_Å": 0.43, "initial-state_shift_in_r²SCAN_eV": 0.03, "of_which_the_change_from_the_perfect_film_eV": 0.28, "absorption_in_the_perfect_film": {"cross-section_in_Mb_at_every_0.5_eV_from_528_eV": {"r²SCAN, whole hole": "0.00 0.00 0.00 0.00 0.01 0.03 0.07 0.13 0.23 0.37 0.57 0.79 0.98 1.23 1.25 0.95 0.78 0.82 0.90 0.88 0.75 0.65 0.55 0.47 0.46 0.46 0.45 0.42 0.38 0.34 0.29 0.27 0.28 0.28 0.30 0.33 0.35 0.35 0.34 0.33 0.31", "r²SCAN, half a hole": "0.00 0.00 0.00 0.01 0.03 0.07 0.11 0.17 0.23 0.34 0.51 0.68 0.88 1.20 1.28 1.04 1.01 1.09 1.10 1.10 1.05 0.86 0.70 0.64 0.62 0.61 0.60 0.57 0.50 0.42 0.36 0.34 0.32 0.34 0.37 0.41 0.41 0.39 0.38 0.35 0.33", "LAK, whole hole": "0.00 0.00 0.00 0.00 0.01 0.04 0.08 0.14 0.24 0.37 0.58 0.78 0.99 1.27 1.23 0.90 0.75 0.77 0.83 0.83 0.73 0.63 0.54 0.46 0.44 0.44 0.43 0.41 0.37 0.32 0.28 0.26 0.27 0.28 0.29 0.32 0.34 0.34 0.34 0.33 0.30"}, "peaks_in_eV_(and_Mb)": {"r²SCAN, whole hole": "534.8 (1.29), 537.2 (0.91), 546.2 (0.35)", "r²SCAN, half a hole": "534.8 (1.31), 536.8 (1.11), 545.7 (0.41)", "LAK, whole hole": "534.7 (1.31), 537.3 (0.85), 546.3 (0.34)"}, "edge_eV": {"r²SCAN, whole hole": 532.08, "r²SCAN, half a hole": 532.1, "LAK, whole hole": 532.06}, "mean_energy_eV": {"r²SCAN, whole hole": 538.23, "r²SCAN, half a hole": 538.47, "LAK, whole hole": 538.19}}, "absorption_with_the_defect": {"cross-section_in_Mb_at_every_0.5_eV_from_528_eV": {"r²SCAN, whole hole": "0.00 0.00 0.00 0.01 0.02 0.05 0.13 0.24 0.35 0.51 0.70 0.86 1.04 1.11 1.02 0.77 0.60 0.61 0.76 0.86 0.76 0.65 0.55 0.46 0.46 0.49 0.52 0.53 0.51 0.45 0.42 0.39 0.38 0.38 0.38 0.35 0.32 0.31 0.28 0.24 0.23", "r²SCAN, half a hole": "0.00 0.00 0.01 0.03 0.06 0.13 0.21 0.28 0.40 0.54 0.67 0.85 1.05 1.20 1.10 0.84 0.73 0.78 0.91 1.01 1.02 0.85 0.67 0.60 0.61 0.63 0.68 0.70 0.64 0.57 0.50 0.46 0.44 0.46 0.45 0.42 0.40 0.36 0.30 0.27 0.27", "LAK, whole hole": "0.00 0.00 0.00 0.01 0.03 0.06 0.15 0.26 0.37 0.52 0.70 0.86 1.03 1.06 0.94 0.70 0.57 0.60 0.73 0.82 0.74 0.63 0.53 0.45 0.44 0.48 0.51 0.52 0.49 0.44 0.41 0.39 0.37 0.37 0.37 0.34 0.32 0.30 0.27 0.24 0.22"}, "peaks_in_eV_(and_Mb)": {"r²SCAN, whole hole": "534.5 (1.11), 537.4 (0.86), 541.5 (0.53)", "r²SCAN, half a hole": "534.6 (1.21), 537.8 (1.03), 541.4 (0.70)", "LAK, whole hole": "534.3 (1.07), 537.5 (0.82), 541.5 (0.52)"}, "edge_eV": {"r²SCAN, whole hole": 531.56, "r²SCAN, half a hole": 531.29, "LAK, whole hole": 531.44}, "mean_energy_eV": {"r²SCAN, whole hole": 538.27, "r²SCAN, half a hole": 538.4, "LAK, whole hole": 538.24}}, "change_from_the_perfect_film_eV": {"edge": {"r²SCAN, whole hole": -0.53, "r²SCAN, half a hole": -0.81, "LAK, whole hole": -0.63}, "mean energy": {"r²SCAN, whole hole": 0.04, "r²SCAN, half a hole": -0.07, "LAK, whole hole": 0.04}}, "run_times": ["r²SCAN ground state, with core levels and field gradients, in VASP, 2 runs (173 to 174 atoms): 522 to 1,747 s each on 16 vCPUs (Intel Xeon).", "r²SCAN single point with a core hole, and its absorption at that density, in VASP, 2 runs (173 to 174 atoms): 1,804 to 2,382 s each on 16 vCPUs (AMD EPYC).", "r²SCAN single point with half a core hole, and its absorption at that density, in VASP, 2 runs (173 to 174 atoms): 1,674 to 2,152 s each on 16 vCPUs (AMD EPYC).", "LAK single point with a core hole, and its absorption at that density, in VASP, 2 runs (173 to 174 atoms): 2,243 to 2,381 s each on 16 vCPUs (AMD EPYC).", "LAK ground state, with core levels and field gradients, in VASP, 2 runs (173 to 174 atoms): 424 to 706 s each on 16 vCPUs (AMD EPYC, Intel Xeon)."]}